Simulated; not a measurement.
{"formula": "Cs3BiV2O8", "space_group": "P-3m1", "property": "elastic stiffness", "method": {"name": "r²SCAN, from the stresses under strains of about 1% with the atoms relaxed, at 0 K", "program": "dft", "known_error": "In our tests of r²SCAN on semiconductors and insulators without moments, the bulk modulus was typically 6% from the measured one (167 crystals), and the shear modulus 4%, mostly too high (57)."}, "notes": ["The constants are the independent ones, in Voigt's notation, with x along a and y in the plane of a and b.", "The first three moduli are a polycrystal's, as Hill's means of Reuss's and Voigt's bounds, and they give the sound speeds and the Debye temperature. The hydrostatic bulk modulus is a single crystal's, in the limit of zero pressure. The minimum conductivity is Cahill's estimate of what vibrations alone would carry in the same solid fully disordered, at high temperature, and isn't the crystal's.", "An elastically stable crystal can still have unstable vibrations.", "The values leave out spin–orbit coupling.", "The remaining notes are on the crystal's structure and ground state.", "With spin–orbit coupling a gap in r²SCAN is usually too narrow, so it needn't be nearer the real one than the gap without."], "caution": "Some of these results are doubtful; see the notes after them.", "values": {"bulk_modulus_GPa": 46.8, "shear_modulus_GPa": 18.9, "young_modulus_GPa": 50.0, "poisson_ratio": 0.32, "elastically_stable": true, "elastic_constants_GPa": {"C11": 102, "C12": 37.7, "C13": 26.4, "C33": 57.1, "C44": 12.2, "C14": -8.9}, "density_g_per_cm3": 5.06, "hydrostatic_bulk_modulus_GPa": 44.4, "bulk_modulus_bounds_GPa": [44.4, 49.1], "shear_modulus_bounds_GPa": [15.2, 22.7], "universal_anisotropy_index": 2.6, "bulk_over_shear_modulus": 2.47, "young_moduli_along_x_y_z_GPa": [70.9, 70.9, 47.1], "linear_compressibilities_along_x_y_z_per_TPa": [4.67, 4.67, 13.2], "longitudinal_sound_speed_km_per_s": 3.77, "transverse_sound_speed_km_per_s": 1.93, "mean_sound_speed_km_per_s": 2.17, "debye_temperature_K": 239, "minimum_lattice_thermal_conductivity_W_per_m_K": 0.58}, "structure": {"cell": {"a": 6.184, "c": 8.299}, "sites": [["Cs", "1a", 0, 0, 0], ["Cs", "2d", "1/3", "2/3", 0.2815], ["Bi", "1b", 0, 0, 0.5], ["V", "2d", "1/3", "2/3", 0.7301], ["O", "2d", "1/3", "2/3", 0.9293], ["O", "6i", 0.1794, 0.8206, 0.6634]], "relaxed_in": "r²SCAN", "starting_structure": "a calculated one from the Alexandria database"}, "ground_state": {"method": "r²SCAN", "program": "dft", "energy_above_hull_meV_per_atom": 0, "magnetic_order": "none"}, "notes_on_the_results": {"notes": ["The crystal is so anisotropic that its polycrystal's shear modulus, and what follows from that, is only a rough guide.", "The remaining notes are on the crystal's structure and ground state.", "Without spin–orbit coupling, a wide gap in r²SCAN of an oxide of Bi is typically within about 10% of the measured edge of absorption."]}, "run_times": {"this_property": ["r²SCAN relaxation in a fixed cell for the elastic constants, 5 runs (14 atoms, 100 k-points): from 8 s (5 steps) to 25 s (8 steps) on 16 vCPUs (Intel Xeon), summing to 89 s."]}}